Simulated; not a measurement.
{"formula": "NaLa6FeI12", "space_group": "R-3", "property": "a calculation that gave no result", "of": {"calculation": "the dielectric response"}, "method": {"name": "the dielectric response, for the crystal as relaxed in r²SCAN+rVV10", "program": "dft"}, "notes": ["Perturbation theory here doesn't take r²SCAN+rVV10 with spin. So this calculation moves atoms for the vibrations and the Born charges, and takes the electronic permittivity from HSE06, or failing that from PBEsol. It also repeats the whole in PBEsol, for comparison.", "The remaining notes are on the crystal's structure and ground state.", "Without a U, the gap in r²SCAN+rVV10 of a compound with moments on an open d shell can be several times too narrow.", "r²SCAN+rVV10 can choose the wrong magnetic order, or give one to a crystal that really has none.", "r²SCAN puts the magnetic metals Cr, Fe and Co too low in energy beside many of their compounds, so this crystal's energy above the hull may be too high."], "structure": {"cell": {"a": 16.058, "c": 10.98}, "sites": [["Na", "3a", 0, 0, 0], ["La", "18f", 0.0452, 0.1614, 0.3494], ["Fe", "3b", 0, 0, 0.5], ["I", "18f", 0.0186, 0.5876, 0.1652], ["I", "18f", 0.0514, 0.1832, 0.8363]], "relaxed_in": "r²SCAN+rVV10", "starting_structure": "a calculated one from the Open Quantum Materials Database"}, "ground_state": {"method": "r²SCAN+rVV10", "program": "dft", "energy_above_hull_meV_per_atom": 32, "magnetic_order": "antiferromagnetic", "kind_of_order_is_decided_in_this_method": false}, "notes_on_the_results": {"notes": ["It was stopped before it finished."]}, "run_times": {"this_calculation": ["r²SCAN+rVV10 finite-difference Γ-point phonons with their ground state, unfinished (40 atoms, 3×3×3 k-mesh, spin-polarised): 9.4 h on 16 vCPUs (Intel Xeon)."]}}